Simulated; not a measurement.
{"formula": "Hf2Rh5Sn", "space_group": "Pbam", "property": "Bader charges", "method": {"name": "r²SCAN, with Bader's analysis of the density", "program": "our DFT code", "known_error": "In our tests on over 100 crystals, our DFT code's and VASP's mean charges of an element differed by 0.01 e in the median, and by about 0.3 e at most, in perchlorates, where our DFT code's match a calculation with all the electrons."}, "notes": ["Sites are numbered by element in the order of the structure's list, and are given only where an element's atoms differ by 0.05 e or more.", "A Bader charge is not an oxidation state: in a salt it's usually smaller, and in an alloy it also counts how the atoms share the space.", "Our own script averages the atoms' charges, and gives any maximum of the density on a bond between two like atoms of a non-metal or metalloid to those atoms.", "Electrons between the atoms, as in an electride, count as an atom's unless the density has a maximum there.", "The values leave out spin–orbit coupling."], "structure": {"cell": {"a": 5.579, "b": 11.016, "c": 4.112}, "sites": [["Hf", "4g", 0.1825, 0.1416, 0], ["Rh", "2b", 0, 0, 0.5], ["Rh", "4g", 0.2041, 0.3854, 0], ["Rh", "4h", 0.0602, 0.7477, 0.5], ["Sn", "2d", 0, 0.5, 0.5]], "relaxed_in": "r²SCAN", "starting_structure": "a calculated one from the Alexandria database"}, "values": {"mean_charges_e": {"Hf": 1.77, "Rh": -0.8, "Sn": 0.46}, "charges_of_unlike_sites_e": {"Rh1": -0.8, "Rh2": -0.85, "Rh3": -0.75}, "mean_basin_volumes_Å3": {"Hf": 12.1, "Rh": 17.3, "Sn": 15.9}}, "ground_state": {"method": "r²SCAN", "program": "our DFT code", "energy_above_hull_meV_per_atom": 0, "magnetic_order": "none"}, "run_times": {"this_property": ["Our DFT code, r²SCAN single point with Bader charges (16 atoms, 378 k-points): 36 s on 16 vCPUs (AMD EPYC)."]}}